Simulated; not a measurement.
{"formula": "YGa", "space_group": "Cmcm", "property": "relaxed structure and ground state", "method": {"name": "PBE", "program": "dft", "in_general": "The crystal is relaxed with density functional theory in a plane-wave PAW code, using PBE, a GGA functional, with spin. DFT starts from a learned potential's guess (PET-MAD or PET-OMat) where that lies near the starting structure, and from the starting structure too where the guess goes far. A few collinear magnetic orders are tried wherever a moment survives, and the relaxation keeps the starting symmetry unless such an order lowers it. All this is at 0 K, for perfectly ordered crystals, without zero-point energy, spin–orbit coupling, a Hubbard U or long-range dispersion forces."}, "structure": {"cell": {"a": 4.342, "b": 10.915, "c": 4.071}, "sites": [["Y", "4c", 0, 0.1394, 0.25], ["Ga", "4c", 0, 0.4237, 0.25]], "relaxed_in": "PBE", "starting_structure": "a measured one from the Crystallography Open Database", "before_relaxation": {"space_group": "Cmcm", "cell": {"a": 4.302, "b": 10.86, "c": 4.073}, "sites": [["Y", "4c", 0, 0.138, 0.25], ["Ga", "4c", 0, 0.417, 0.25]]}}, "values": {"volume_Å3_per_atom": 24.12, "density_g_per_cm3": 5.46, "formation_energy_eV_per_atom": -0.673, "band_gap_eV": 0.0, "magnetic_order": "none"}, "measured": ["Measured at an unlisted temperature: a = 4.302 Å, b = 10.860 Å and c = 4.073 Å (Schob and Parthé, Acta Crystallographica 19, 214, 1965; COD 2310244). The relaxed volume is 1.4% larger. In the measured cell, the relaxed fractional coordinates put every atom within 0.08 Å of its measured place."], "notes_on_the_results": {"notes": ["Relaxed YGa: space group Cmcm, 4 atoms in the primitive cell, 24.12 Å³ per atom, 5.46 g/cm³", "Neighbours: Y has 7 Ga (4 at 3.05, 1 at 3.10 and 2 at 3.20 Å) and 6 Y (2 at 3.66 and 4 at 3.83 Å). Ga has 2 Ga at 2.63 Å (101° apart) and 7 Y (4 at 3.05, 1 at 3.10 and 2 at 3.20 Å).", "Formation energy: −0.673 eV per atom, from hcp Y (space group P6_3/mmc) and α-Ga (space group Cmce).", "Magnetism: no moments. No lower state came from starting with parallel or opposed spins. The first, coarse run had moments, which died in the relaxation.", "Band gap (PBE): none, so it is a metal. The density of states at the Fermi level, averaged over about 0.1 eV, is 0.93 per eV per atom."]}, "run_times": {"this_calculation": ["PBE single point, 14 runs: from 3 s (4 atoms, 336 k-points, light settings) to 14 s (8 atoms, 168 k-points, spin-polarised, light settings) on 4 vCPUs, summing to 1.9 min.", "PBE single point, 2 runs (8 atoms, 192 k-points, spin-polarised, light settings): 5 to 6 s each on 16 vCPUs (AMD EPYC).", "PBE relaxation, 2 runs (4 atoms, 400 k-points, spin-polarised, 5 steps): 12 to 13 s each on 4 vCPUs (AMD EPYC).", "PBE relaxation (4 atoms, 2,160 k-points, 5 steps): 10 s on 16 vCPUs (Intel Xeon).", "PBE single point with band energies (4 atoms, 480 k-points, bands at 347 k-points): 6 s on 4 vCPUs (AMD EPYC).", "Together these used 15 vCPU-minutes."]}}